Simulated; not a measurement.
{"reaction": "Ru(PhEt)(dmbd) → Ru(PhEt) + dmbd", "what": "Loss of dmbd from (2,3-dimethylbutadiene)(ethylbenzene)ruthenium as a neutral molecule, in the gas", "ligands": {"PhEt": "ethylbenzene", "dmbd": "2,3-dimethylbutadiene"}, "about": "Each species is calculated as one uncharged molecule in vacuum, in its lowest form found, whatever its form in a real solid, liquid or vapour. Molecules are chosen to fill series, and some have never been made.", "series": ["Loss of L from Ru(PhEt)L as a neutral molecule, in the gas"], "method": {"program": "The DFT code, in Gaussian basis sets, with all electrons and scalar relativity (X2C).", "structures": "Shapes, conformers and spins were searched with the learned potential OrbMol-v2. The lowest few of each spin were then relaxed in PBE0-D3(BJ), which also gave the harmonic vibrations. That used x2c-TZVPPall on C and H, and the energies' basis on other atoms.", "energies": "Single points on those structures, each with a search for lower electronic states, in x2c-TZVPPall (quadruple zeta from K on) with added diffuse functions, and with no counterpoise correction. Open shells are unrestricted, and so is a singlet where that lowers it. Each species has the spin that is lowest in ωB97M-V, which is the main method. ωB97M(2) is a double hybrid. Its second-order term can fail badly for a partly filled d shell, above all in the first row.", "CCSD(T)": "On restricted Hartree–Fock orbitals, in x2c-TZVPPall, plus MP2's change on going to x2c-QZVPPall with added diffuse functions. Hf to Hg instead have cc-pwCVTZ-PP and cc-pwCVQZ-PP, with core potentials. The valence is correlated, with any shells just under it, and the rest is frozen. It isn't extrapolated to a complete basis.", "thermal_terms": "An ideal gas at 1 bar, of rigid rotors with PBE0-D3(BJ)'s unscaled harmonic vibrations. The entropy of modes under about 100 cm⁻¹ is damped by Grimme's formula. Only one conformer counts, so entropies and free energies of floppy molecules are rough. All the methods share these terms, and the spin–orbit shift.", "charges_and_bond_orders": "Intrinsic charges and spin populations come from the DFT code's own form of intrinsic atomic orbitals, and bond orders are Wiberg–Mayer indices in similar orbitals.", "spin_orbit_coupling": "Its shift is that of self-consistent two-component PBE0, in a triple-zeta basis with spin–orbit core potentials on heavy atoms. A light degenerate radical has its first-order lowering instead, and a free F, Cl or Br atom has its hydride's shift plus that lowering (an atom's from the DFT code's built-in PBE atom)."}, "check_against_measurements": "This reaction counts as unchecked, as the check had too few cases like it. On 25 measured binding enthalpies of neutral ligands (mostly CO on transition metals, and amines and ethers on group 13), ωB97M-V is off by a mean of 13 kJ/mol (12%), and misses the marks that were set beforehand.", "check_of_the_search": "Of 139 random reactions that were searched again, with 2.5 times the effort and other random starts, 0 of 263 species and 2 of 32 saddles came out over 4 kJ/mol lower. The largest fall in a barrier was 41 kJ/mol (13%). The reaction enthalpies moved by a mean of 0.1 kJ/mol (0.04%). That leaves out 1 whose repeat hadn't ended.", "doubts": ["Some of these results are doubtful; see the notes after them."], "products_less_reactants": {"enthalpy_at_298_K_kJ_per_mol": {"ωB97M-V": 343.9, "PBE0-D3(BJ)": 353.8, "r²SCAN-D4": 367.0, "ωB97M(2)": 407.7, "CCSD(T)": 383.9}, "agreement": "The 5 values agree on its sign. They span 64 kJ/mol, or 19% of ωB97M-V's.", "its_parts_kJ_per_mol": {"ωB97M-V electronic energy": 349.3, "spin–orbit shift": -0.5, "PBE0-D3(BJ) zero-point energy": -7.4, "heating to 298 K": 2.5}, "PBE0-D3(BJ)_entropy_at_298_K_J_per_mol_K": 216, "ωB97M-V_Gibbs_energy_at_1_bar_kJ_per_mol": {"298 K": 279, "500 K": 235, "700 K": 191}, "D3(BJ)_dispersion's_part_of_PBE0's_value_kJ_per_mol": 26.9}, "the_broken_bond_in_PBE0-D3(BJ)": {"ligand": "dmbd", "binds": "by 4 of its 4 possible donor atoms", "distances_Å": {"Ru–C": [2.128, 2.128, 2.138, 2.138]}, "sum_of_those_bonds'_orders": 1.97, "ligand's_intrinsic_charge_e": -0.42, "ligand's_Bader_charge_e": -0.44, "electronic_energy_to_part_the_unrelaxed_fragments_kJ_per_mol": 561, "their_relaxation_afterwards_kJ_per_mol": {"the rest": -5, "the ligand": -195}}, "repeat_with_ωB97M-V's_structures": {"reaction": {"enthalpy_at_298_K_kJ_per_mol": {"ωB97M-V": 342.3, "PBE0-D3(BJ)": 352.1, "r²SCAN-D4": 366.0, "ωB97M(2)": 405.7}, "change_from_the_first_kJ_per_mol": {"ωB97M-V electronic energy": 0.3, "zero-point energy": -1.9}}}, "ceilings_on_the_rate": {"method": "A rough ceiling, as no path was searched: the equilibrium constant, times the rate at which the two products would rejoin if every collision of hard spheres 5 Å across did so, and at most kT/h. A barrier to rejoining, a change of spin or the need to line up makes the real rate lower, perhaps by powers of ten. It's the forward rate alone, in the high-pressure limit, so a small molecule at a reactor's pressure can be far slower, and a surface far faster. The rates aren't checked against measurements, and an error of 10 kJ/mol changes one 8-fold at 300 °C. The methods share their entropies, whose error can be tenfold too, and isn't in the spread.", "200 °C": {"log10_of_the_rate_per_s": {"ωB97M-V": -16.9, "PBE0-D3(BJ)": -18.0, "r²SCAN-D4": -19.4, "ωB97M(2)": -23.9, "CCSD(T)": -21.3}, "spread_across_methods_in_powers_of_ten": 7.0, "in_ωB97M-V": {"set_by": "the products' parting", "ΔH_kJ_per_mol": 342, "log10_of_the_prefactor_of_exp(−ΔH/RT)_per_s": 20.9}}, "300 °C": {"log10_of_the_rate_per_s": {"ωB97M-V": -10.3, "PBE0-D3(BJ)": -11.2, "r²SCAN-D4": -12.4, "ωB97M(2)": -16.1, "CCSD(T)": -14.0}, "spread_across_methods_in_powers_of_ten": 5.8, "in_ωB97M-V": {"set_by": "the products' parting", "ΔH_kJ_per_mol": 341, "log10_of_the_prefactor_of_exp(−ΔH/RT)_per_s": 20.7}}, "400 °C": {"log10_of_the_rate_per_s": {"ωB97M-V": -5.7, "PBE0-D3(BJ)": -6.5, "r²SCAN-D4": -7.5, "ωB97M(2)": -10.6, "CCSD(T)": -8.8}, "spread_across_methods_in_powers_of_ten": 5.0, "in_ωB97M-V": {"set_by": "the products' parting", "ΔH_kJ_per_mol": 339, "log10_of_the_prefactor_of_exp(−ΔH/RT)_per_s": 20.6}}}, "species": [{"species": "Ru(PhEt)(dmbd)", "name": "(2,3-dimethylbutadiene)(ethylbenzene)ruthenium", "formula": "C14H20Ru", "spin": "singlet", "spins_tried": ["singlet", "triplet"], "starts_relaxed": {"by the learned potential": 42, "by DFT, until clearly higher": 4}, "in_PBE0-D3(BJ)": {"bonds_to_the_centre": [{"ligand": "PhEt", "count": 1, "binds": "by 6 of its 6 possible donor atoms", "distances_Å": {"Ru–C": [2.193, 2.197, 2.197, 2.21, 2.216, 2.216]}, "sum_of_those_bonds'_orders": 1.84, "ligand's_intrinsic_charge_e": -0.18}, {"ligand": "dmbd", "count": 1, "binds": "by 4 of its 4 possible donor atoms", "distances_Å": {"Ru–C": [2.128, 2.128, 2.138, 2.138]}, "sum_of_those_bonds'_orders": 1.97, "ligand's_intrinsic_charge_e": -0.42}], "angles_degrees": {"PhEt–Ru–dmbd": [173]}, "centre's_charge_e": {"intrinsic": 0.6, "Bader": 0.64}, "dipole_moment_D": 2.21, "highest_filled_level_eV": -5.25, "orbital_gap_eV": 4.97, "zero_point_energy_kJ_per_mol": 795.0, "entropy_at_298_K_J_per_mol_K": 509, "strongest_harmonic_infrared_bands_[cm⁻¹,km/mol]": [[3037, 79], [3050, 42], [3108, 64], [3128, 77], [3186, 35]], "atoms_Å": "Ru 0.000 0.000 0.000; C 3.098 0.993 -3.340; C 2.457 1.198 -1.973; C 1.328 0.245 -1.729; C 0.007 0.562 -2.144; C -1.054 -0.332 -1.899; C -0.823 -1.590 -1.296; C 0.501 -1.926 -0.931; C 1.569 -1.039 -1.172; H 3.917 1.696 -3.499; H 3.496 -0.019 -3.437; H 2.367 1.138 -4.139; H 3.206 1.070 -1.188; H 2.083 2.221 -1.886; H -0.198 1.536 -2.570; H -2.066 -0.030 -2.131; H -1.642 -2.264 -1.090; H 0.692 -2.858 -0.416; H 2.569 -1.301 -0.849; C -1.419 1.241 1.009; C -0.093 1.736 1.227; C 0.313 3.116 0.812; C 0.816 0.794 1.798; C 2.263 1.095 2.035; C 0.259 -0.498 2.063; H -2.072 1.873 0.414; H -1.940 0.700 1.793; H -0.338 3.475 0.013; H 1.344 3.168 0.462; H 0.213 3.811 1.651; H 2.401 1.544 3.024; H 2.680 1.784 1.301; H 2.847 0.174 2.012; H -0.692 -0.594 2.576; H 0.969 -1.279 2.322"}}, {"species": "Ru(PhEt)", "name": "(ethylbenzene)ruthenium", "formula": "C8H10Ru", "spin": "triplet", "⟨S²⟩_in_ωB97M-V": 2.02, "spins_tried": ["singlet", "triplet", "quintet"], "electronic_energies_of_other_low_spins_over_this_one_kJ_per_mol": {"broken-symmetry singlet (a mixture of spins, with ⟨S²⟩ = 1.01 in ωB97M-V)": {"ωB97M-V": 30.1, "PBE0-D3(BJ)": 33.8, "r²SCAN-D4": 32.5, "ωB97M(2)": 28.7}}, "starts_relaxed": {"by the learned potential": 150, "by DFT, until clearly higher": 7}, "in_PBE0-D3(BJ)": {"bonds_to_the_centre": [{"ligand": "PhEt", "count": 1, "binds": "by 6 of its 6 possible donor atoms", "distances_Å": {"Ru–C": [2.215, 2.215, 2.222, 2.227, 2.227, 2.24]}, "sum_of_those_bonds'_orders": 2.14, "ligand's_intrinsic_charge_e": -0.39}], "centre's_charge_e": {"intrinsic": 0.39, "Bader": 0.34}, "centre's_intrinsic_spin_population": 1.85, "dipole_moment_D": 0.66, "highest_filled_level_eV": -4.7, "orbital_gap_eV": 3.06, "zero_point_energy_kJ_per_mol": 414.5, "entropy_at_298_K_J_per_mol_K": 396, "strongest_harmonic_infrared_bands_[cm⁻¹,km/mol]": [[791, 15], [845, 37], [3047, 48], [3124, 64], [3204, 18]], "atoms_Å": "Ru 0.000 0.000 0.000; C 1.121 2.036 -4.086; C 0.453 2.034 -2.715; C 0.657 0.737 -1.990; C -0.245 -0.348 -2.174; C -0.014 -1.600 -1.549; C 1.131 -1.788 -0.737; C 2.038 -0.716 -0.544; C 1.803 0.535 -1.171; H 0.963 2.986 -4.600; H 0.719 1.239 -4.715; H 2.196 1.874 -3.995; H 0.852 2.852 -2.109; H -0.619 2.220 -2.826; H -1.120 -0.210 -2.799; H -0.714 -2.413 -1.695; H 1.308 -2.742 -0.257; H 2.912 -0.851 0.081; H 2.502 1.351 -1.026"}}, {"species": "dmbd", "name": "2,3-dimethyl-1,3-butadiene", "formula": "C6H10", "smiles": "C=C(C)C(=C)C", "spin": "singlet"}], "notes_on_the_results": {"doubts": ["ωB97M-V's reaction energy is 40 kJ/mol below CCSD(T)'s 389 (both electronic), so the main value is unsure.", "The reaction energy by ωB97M(2) lies 41 kJ/mol outside the range of ωB97M-V, PBE0-D3(BJ) and r²SCAN-D4. Either side may be wrong, as where one determinant describes a species badly."]}, "run_times": ["search over shapes, conformers and spins, with the learned potential OrbMol-v2, 3 runs (16 to 35 atoms): 27 to 312 s each on 4 vCPUs (AMD EPYC, Intel Xeon).", "PBE0-D3(BJ) relaxations and vibrations, in the DFT code (35 atoms): 560 s on 16 vCPUs (AMD EPYC).", "single points in four functionals, with PBE0's charges and bond orders, in the DFT code, 2 runs (35 atoms): 298 to 356 s each on 16 vCPUs (AMD EPYC).", "PBE0-D3(BJ) relaxations and vibrations, in the DFT code (19 atoms): 1,925 s on 8 vCPUs (AMD EPYC).", "single points in four functionals, with PBE0's charges and bond orders, in the DFT code, 3 runs (19 atoms): 334 to 1,338 s each on 8 vCPUs (AMD EPYC, Intel Xeon).", "PBE0-D3(BJ) relaxations and vibrations, in the DFT code (16 atoms): 54 s on 4 vCPUs (AMD EPYC).", "single points in four functionals, with PBE0's charges and bond orders, in the DFT code, 2 runs (16 atoms): 47 to 69 s each on 4 vCPUs (AMD EPYC).", "PBE0 single points without and with spin–orbit coupling, in the DFT code (35 atoms): 31 s on 16 vCPUs (AMD EPYC).", "CCSD(T) in a triple-zeta basis, and MP2 in a quadruple-zeta one, in the DFT code, 2 runs (19 to 35 atoms): 121 to 163 s each on one H200.", "PBE0 single points without and with spin–orbit coupling, in the DFT code (19 atoms): 171 s on 8 vCPUs (AMD EPYC).", "PBE0 single points without and with spin–orbit coupling, in the DFT code (16 atoms): 7 s on 4 vCPUs (AMD EPYC).", "CCSD(T) in a triple-zeta basis, and MP2 in a quadruple-zeta one, in the DFT code (16 atoms): 40 s on 16 vCPUs (AMD EPYC).", "PBE0-D3(BJ) single points of the two unrelaxed fragments, in the DFT code (19 atoms): 24 s on 8 vCPUs (AMD EPYC).", "ωB97M-V relaxation and vibrations, in the DFT code (35 atoms): 375 s on 32 vCPUs (AMD EPYC).", "ωB97M-V relaxation and vibrations, in the DFT code (19 atoms): 457 s on 16 vCPUs (AMD EPYC).", "ωB97M-V relaxation and vibrations, in the DFT code (16 atoms): 79 s on 8 vCPUs (AMD EPYC)."]}